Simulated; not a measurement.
{"formula": "CaZrO3", "space_group": "R3c", "property": "Bader charges", "method": {"name": "r²SCAN, with Bader's analysis of the density", "program": "our DFT code", "known_error": "In our tests on over 100 crystals, our DFT code's and VASP's mean charges of an element differed by 0.01 e in the median, and by about 0.3 e at most, in perchlorates, where our DFT code's match a calculation with all the electrons."}, "notes": ["A Bader charge is not an oxidation state: in a salt it's usually smaller, and in an alloy it also counts how the atoms share the space.", "Our own script averages the atoms' charges, and gives any maximum of the density on a bond between two like atoms of a non-metal or metalloid to those atoms.", "The remaining notes are on the crystal's structure and ground state.", "The gap in r²SCAN is typically 20 to 30% too narrow, by our tests."], "structure": {"cell": {"a": 5.653, "c": 14.361}, "sites": [["Ca", "6a", 0, 0, 0], ["Zr", "6a", 0, 0, 0.2253], ["O", "18b", 0.075, 0.3481, 0.2942]], "relaxed_in": "r²SCAN", "starting_structure": "a calculated one from the Open Quantum Materials Database"}, "values": {"mean_charges_e": {"Ca": 1.59, "Zr": 2.65, "O": -1.41}, "mean_basin_volumes_Å3": {"Ca": 12.1, "Zr": 10.2, "O": 14.7}}, "ground_state": {"method": "r²SCAN", "program": "our DFT code", "energy_above_hull_meV_per_atom": 12, "magnetic_order": "none"}, "notes_on_the_results": {"notes": ["The remaining notes are on the crystal's structure and ground state.", "The crystal lies 12 meV per atom above another structure of this formula, a measured one (COD 1532747) in space group Pnma."]}, "run_times": {"this_property": ["Our DFT code, r²SCAN single point with Bader charges (10 atoms, 7×7×7 k-mesh): 13 s on 4 vCPUs (AMD EPYC)."]}}